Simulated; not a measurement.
{"formula": "Ca9Sn3N2", "space_group": "P-3m1", "property": "lattice thermal conductivity", "of": {"temperature_K": 600}, "method": {"name": "the phonons' Boltzmann equation with three-phonon, four-phonon and isotope scattering but none by electrons or spins, and wave-like tunnelling between branches, on forces from r²SCAN", "program": "The DFT code, phono3py 4.13 and FourPhonon 1.3, with our own scripts for the force constants", "known_error": "In our test on six metals, against the lattice's part in published calculations that have the electrons' scattering, three came within 15% and three were about 2 to 4 times too high, and four carbides and nitrides that we checked for their high values were 4 to 9 times too high."}, "notes": ["The crystal is taken as perfectly ordered, and any mixing of its elements on one kind of site, as in a solid solution, would usually lower the conductivity, and greatly if their masses differ widely.", "The conductivity is a mean over directions, for the perfect lattice as it is at 0 K, whether or not that survives to this temperature.", "The force constants were fitted to the forces in 86 randomly displaced supercells, without the long-range forces of Born charges, which need a gap.", "The forces are those of the ferromagnetic state that was calculated, at 0 K. Heat that the spins carry is left out, and so is their scattering of phonons. That scattering would lower the lattice's part, above all where the spins are disordered.", "In r²SCAN the crystal has no gap, or one of under 0.1 eV. Heat that electrons carry, which is most of a good metal's, is left out, and so is their scattering of phonons. In our test, InAs, InSb and black phosphorus, whose calculated gaps are under 0.1 eV, came within 13% of their measured conductivities. Cu, TiC and θ-TaN came within 15% of the lattice's part in published calculations that have that scattering, but W was 4 times as high. Al was about 2 to 3.5 times as high as published even without it. TiN, HfN, TaC and NbC, which were checked for their high values, were 4 to 9 times as high as published lattice parts.", "The strongest bonds set the cubic forces' share, which says little of a loosely held atom.", "The carriers' medians are weighted by the heat that each mode carries, and that of the free path needn't be the product of the other two. These medians follow whichever modes still carry the heat, so more scattering can raise them.", "Branches are counted from the lowest at each wavevector.", "The phonons' mesh has 567 wavevectors, and a listed mode's share of the heat is that of all its equivalent wavevectors together. The modes nearest Γ also stand for the longer waves that the mesh misses, so their shares, and those of the lowest frequencies, depend on the mesh. The four-phonon rates are sampled at random, so the lifetime and share of a mode that is scattered mostly that way can be far off.", "Tunnelling between branches is in the conductivity, and is left out of the shares of the heat and of the medians.", "An element's sites are numbered in the order in which the structure lists them.", "The heat capacity and the diffusivity too are the vibrations' alone.", "The supercells' electrons are smeared by 0.2 eV, which weakens any anomaly that comes from the Fermi surface.", "Wavevectors q are in the reciprocal axes of the conventional cell.", "The values leave out spin–orbit coupling.", "The remaining notes are on the crystal's structure and ground state.", "r²SCAN can give a metal moments that are too large, or that the real one lacks, and can choose the wrong order."], "caution": "Some of these results are doubtful; see the notes after them.", "structure": {"cell": {"a": 6.966, "c": 8.562}, "sites": [["Ca", "3e", 0.5, 0, 0], ["Ca", "6i", 0.1751, 0.8249, 0.3203], ["Sn", "1a", 0, 0, 0], ["Sn", "2d", "1/3", "2/3", 0.661], ["N", "2d", "1/3", "2/3", 0.1667]], "relaxed_in": "r²SCAN", "starting_structure": "a calculated one from the Alexandria database"}, "values": {"conductivity_W_per_m_K": 1.6, "conductivity_by_axis_W_per_m_K": {"a": 1.6, "b": 1.6, "c": 1.5}, "isotopically_pure_conductivity_W_per_m_K": 1.6, "conductivity_in_100_nm_grains_W_per_m_K": 1.3, "conductivity_by_axis_within_one_100_nm_grain_W_per_m_K": {"a": 1.4, "b": 1.4, "c": 1.2}, "frequency_below_which_heat_is_carried_in_100_nm_grains_cm-1": {"50%": 56, "90%": 154}, "percent_of_heat_by_the_lowest_three_branches_in_100_nm_grains": 65, "lattice_thermal_diffusivity_mm2_per_s": 1.0, "isochoric_heat_capacity_MJ_per_m3_K": 1.58, "heat_carriers": {"median_free_path_nm": 19, "median_speed_km_per_s": 2.7, "median_lifetime_ps": 6.1, "percent_of_heat_capacity_that_carries_half_the_heat": 0.87}, "frequency_below_which_heat_is_carried_cm-1": {"50%": 49, "90%": 134}, "percent_of_heat_by_frequency_cm-1": {"0 to 20": 8, "20 to 40": 30, "40 to 60": 27, "60 to 80": 12, "80 to 100": 4, "100 to 120": 6, "120 to 140": 5, "140 to 160": 2, "160 to 180": 2, "180 to 200": 2, "over 200": 3}, "percent_of_heat_by_branch": {"1": 26, "2": 21, "3": 24, "4": 2, "5": 1, "6": 1, "7 to 42": 24}, "modes_that_carry_the_most_heat": [{"branch": 3, "at": "q = (1/9, 0, 0)", "equivalent_wavevectors": 6, "frequency_cm-1": 31, "speed_km_per_s": 4.9, "lifetime_ps": 15, "percent_of_heat": 6.2}, {"branch": 3, "at": "q = (1/9, 0, 1/7)", "equivalent_wavevectors": 6, "frequency_cm-1": 38, "speed_km_per_s": 4.3, "lifetime_ps": 14, "percent_of_heat": 3.6}, {"branch": 3, "at": "q = (0, 1/9, 1/7)", "equivalent_wavevectors": 6, "frequency_cm-1": 41, "speed_km_per_s": 4.6, "lifetime_ps": 12, "percent_of_heat": 3.5}, {"branch": 1, "at": "q = (1/9, 0, 0)", "equivalent_wavevectors": 6, "frequency_cm-1": 17, "speed_km_per_s": 2.8, "lifetime_ps": 23, "percent_of_heat": 3.0}, {"branch": 2, "at": "q = (1/9, 0, 0)", "equivalent_wavevectors": 6, "frequency_cm-1": 19, "speed_km_per_s": 3.1, "lifetime_ps": 18, "percent_of_heat": 2.8}, {"branch": 3, "at": "q = (0, 0, 1/7)", "equivalent_wavevectors": 2, "frequency_cm-1": 29, "speed_km_per_s": 5.0, "lifetime_ps": 17, "percent_of_heat": 2.4}, {"branch": 3, "at": "q = (1/9, 1/9, 1/7)", "equivalent_wavevectors": 12, "frequency_cm-1": 56, "speed_km_per_s": 3.9, "lifetime_ps": 6.2, "percent_of_heat": 2.2}, {"branch": 1, "at": "q = (1/9, 1/9, 1/7)", "equivalent_wavevectors": 12, "frequency_cm-1": 35, "speed_km_per_s": 3.0, "lifetime_ps": 9.4, "percent_of_heat": 1.9}], "heat_capacity_weighted_anharmonic_linewidth_percent_of_frequency": 5.4, "that_linewidth_without_four_phonon_scattering_percent": 3.2, "cubic_forces_at_classical_thermal_displacements_percent_of_harmonic": 23, "four_phonon_percent_of_heat_carrying_phonons_scattering": 16, "tunnelling_percent_of_conductivity": 16}, "ground_state": {"method": "r²SCAN", "program": "dft", "energy_above_hull_meV_per_atom": 0, "magnetic_order": "ferromagnetic"}, "notes_on_the_results": {"notes": ["The conductivity would be 19% higher without four-phonon scattering, and unchanged in the relaxation-time approximation.", "Our own correction for the longest sound waves, which phono3py's mesh samples poorly, gives 11% of the conductivity.", "The grains' walls are taken to scatter every phonon. The conductivity in grains includes 0.26 W/(m K) of tunnelling, which was calculated again with the walls' scattering added to the modes' widths. The values by axis within one grain include tunnelling.", "Tunnelling isn't calculated again for the mean values without four-phonon scattering and with one isotope of each element, but is held at 0.26 W/(m K).", "By the fitted force constants, the lowest optical mode at Γ is 73 cm⁻¹, with 82% of its kinetic energy on Ca (56% on Ca1 and 26% on Ca2) and 18% on Sn; and the lowest mode of the waves that double the cell, at A, is 45 cm⁻¹, moving the atoms mostly perpendicular to c, with 48% of its kinetic energy on Sn (29% on Sn1 and 19% on Sn2) and 48% on Ca (28% on Ca1 and 20% on Ca2). A mode can be low because its atoms are heavy, so these shares needn't show which atom is held most loosely.", "At 600 K its phonons are strongly damped. Heat then also shifts their frequencies, which is left out, and can change the value by a third or more.", "A separate calculation of its harmonic spectrum, by frozen waves, found no imaginary mode at its own wavevectors."]}, "run_times": {"this_property": ["Drawing of randomly displaced supercells: 2 s on 4 vCPUs (AMD EPYC).", "r²SCAN single point, 90 runs (spin-polarised): from 45 s (42 atoms, 12 k-points) to 8.1 min (70 atoms, 40 k-points) on 16 vCPUs (AMD EPYC), summing to 3.1 h.", "phono3py and FourPhonon, phonon Boltzmann transport with three-phonon scattering and randomly sampled four-phonon processes, after a fit of force constants to given forces (14 atoms, 567 three-phonon q-points): 3.2 min on 16 vCPUs (AMD EPYC).", "Together these used 50 vCPU-hours."]}}